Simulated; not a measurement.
{"formula": "TiTa5Nb6", "space_group": "Immm", "property": "plasma frequency and Fermi velocity", "method": {"name": "r²SCAN", "program": "The DFT code and BoltzTraP2 26.3.1", "known_error": "In our tests on 28 metals, its plasma frequencies missed the measured ones by 13% in the median and were mostly too high, most of all in the magnets Fe and FeSn, at 1.7 and 2.6 times the measured."}, "notes": ["BoltzTraP2 interpolated the bands from 8410 irreducible k-points. The sums over the Fermi surface are at 300 K, without spin–orbit coupling. The plasma frequency is Drude's, unscreened. All electrons are taken to have one mean free path λ, which isn't calculated. Correlations that make electrons heavier are left out.", "These are the figures of the magnetic order that is given, and can change much with that order."], "caution": "The crystal's structure or ground state is in some doubt; see the notes after the results.", "values": {"plasma_frequency_eV": 6.81, "rms_fermi_velocity_1e5_m_per_s": 4.63, "resistivity_times_mean_free_path_1e-16_ohm_m2": 5.29, "lowest_plasma_frequency_eV": 6.17, "highest_plasma_frequency_eV": 7.42, "resistivity_times_mean_free_path_along_best_axis_1e-16_ohm_m2": 4.37, "resistivity_times_mean_free_path_along_worst_axis_1e-16_ohm_m2": 6.4}, "structure": {"cell": {"a": 4.664, "b": 6.607, "c": 13.987}, "sites": [["Ti", "2a", 0, 0, 0], ["Ta", "2d", 0.5, 0, 0.5], ["Ta", "4i", 0, 0, 0.3336], ["Ta", "4j", 0.5, 0, 0.1643], ["Nb", "4h", 0, 0.2477, 0.5], ["Nb", "8l", 0, 0.2509, 0.1676]], "relaxed_in": "r²SCAN", "starting_structure": "a calculated one from the Alexandria database"}, "ground_state": {"method": "r²SCAN", "program": "dft", "energy_above_hull_meV_per_atom": 26, "magnetic_order": "ferromagnetic", "kind_of_order_is_decided_in_this_method": false}, "notes_on_the_results": {"notes": ["The plasma frequency is 7.42 eV along b, 6.79 along c and 6.17 along a, with a root mean square of 6.81.", "The resistivity times λ is 4.37 × 10⁻¹⁶ Ω m² along b, 5.51 along c and 6.40 along a, with a harmonic mean of 5.29.", "The mean plasma frequency is 4.91 eV for the majority spin and 4.73 eV for the minority spin, which add in squares. In these sums the two spins have 0.74 and 0.75 states per eV and atom, with root-mean-square velocities of 4.73 and 4.52 × 10⁵ m/s. With one relaxation time, the current's spin polarisation is 4%, in favour of the majority spin.", "The remaining notes are on the crystal's structure and ground state.", "The magnetic order is undecided, since the lowest states are too close to rank with confidence. DFT often gives a metal weak moments that the real one lacks, so this one's may not be real."]}, "run_times": {"this_property": ["r²SCAN single point with band energies, 31 runs (12 atoms, 432 k-points, spin-polarised): from 48 s (bands at 66 k-points) to 1.7 min (bands at 561 k-points) on 16 vCPUs (AMD EPYC), summing to 37 min.", "BoltzTraP2, band interpolation and Boltzmann transport, 5 runs (12 atoms): from 10 s (29 bands, 66 irreducible k-points) to 69 s (30 bands, 2,800 irreducible k-points) on 4 vCPUs (AMD EPYC), summing to 2.1 min.", "BoltzTraP2, band interpolation and Boltzmann transport (12 atoms, 30 bands, 8,410 irreducible k-points): 4.3 min on 32 vCPUs (AMD EPYC).", "Together these used 12 vCPU-hours."]}}